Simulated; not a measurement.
{"material": "amorphous SiO₂/largely crystalline HfO₂ with an oxide layer of 50% Ac and 50% Tl, at 3.6×10¹⁴ cations/cm²", "family": "thinner and thicker dipole layers between amorphous silica and largely crystalline hafnia", "design": {"dopant": "Ac", "codopant": "Tl", "share": 50, "cations": 4}, "added_cations_1e14_per_cm2": {"Ac": 1.81, "Tl": 1.81}, "method": "Learned potentials made this structure. NEP89 quenched the two films, and PET-MAD relaxed them, and then, with every mass set to 25 u, melted the middle of the stack at 5000 K, held it at 3200 K for 4.5 ps, cooled it to 1400 K in 9 ps and then to 100 K, and relaxed it. r²SCAN at 500 eV (PAW, Γ point, dipole correction) then relaxed it for up to 12 steps, towards 0.12 eV/Å. Atoms tagged 0 stayed where the potentials put them, and those tagged 2 moved as one body. The undoped stacks' and crystalline oxides' values were calculated beforehand in the DFT code, with the same PAW files. A threshold shift is the vacuum step of a blank, which is the same stack with a layer of HfO₂, less this stack's. The blank's layer has as many cations as this one. What HSE06 adds to the blank is taken from a blank with eight. No cell was tested for whether bonds still join the silica to the hafnia.", "check_against_measurements": "At this dose the method failed its check. With La, Al and Y, mean shifts from the blank were 0.165 V off, where predicting no shift gives 0.166, though the three came out in the measured order. From the stack with no layer, which wasn't the check's zero, they were 0.05 V off. The measured values were interpolated or scaled from other doses, and the other elements and quantities are unchecked at this one. No measured shift was compared for Ac. No measured shift was compared for Tl.", "limits": "There is no silicon channel, gate metal or fixed charge, and the layer was put at the interface by hand. The potentials have no explicit long-range electrostatics. PET-MAD's energies favour large dipoles more than r²SCAN's do, so it probably exaggerates differences between layers. The slab's free faces can set its gap. The melt's height is fixed by an assumed volume for each oxide, which the added thickness mostly repeats.", "note": "This is one small glass. Its step scatters from glass to glass by 0.6 to 1.2 V, depending on the layer, so only the mean of many is a prediction. A state's shares are as the DFT code divides it among the atoms, and another division would give other shares.", "zero_of_the_shifts": "The blank only adds HfO₂ to HfO₂, which should shift nothing, yet its vacuum step lies 0.21 ± 0.05 V from that of the stack with no layer, for an unknown cause. So the zero of these shifts is unsure by about that much, and those from the blank were mostly more negative than the measured ones.", "threshold_shift_of_all_cells_V": {"mean": -0.551, "standard_error": 0.073, "cells": 127, "mean_from_the_stack_with_no_layer": -0.332}, "r2SCAN": {"vacuum_step_hafnia_less_silica_eV": -0.863, "slab_gap_eV": 4.236, "highest_filled_state_shares": {"O": 0.93, "Si": 0.0, "Hf": 0.06, "Tl": 0.0, "Ac": 0.0}, "lowest_empty_state_shares": {"O": 0.42, "Si": 0.01, "Hf": 0.24, "Tl": 0.32, "Ac": 0.01}, "threshold_shift_V": -0.388, "largest_force_left_eV_per_angstrom": 0.328, "dopants": {"Ac": {"effective_coordination_number": 6.47, "oxygen_bond_angstrom": 2.581, "share_of_its_oxygens_on_Si": 0.31, "share_of_its_oxygens_on_Hf": 0.85}, "Tl": {"effective_coordination_number": 6.33, "oxygen_bond_angstrom": 2.932, "share_of_its_oxygens_on_Si": 0.62, "share_of_its_oxygens_on_Hf": 0.54}}, "Si_O_Si_bridges": 45, "oxygens_on_one_Si": 6, "O_O_bonds": 0}, "structure_from_the_learned_potentials": {"cell_angstrom": [10.5, 10.5, 28.0], "elements": "O O Si O O O O O O Si Si Si Si O O Si O Si O O O Si Si O O Si O O Si O O O O Si O Si Si O O Si O O O O O O O O Si O O O Si O O O O Si Si Si Si O Si Si O O O O O Si O O Hf O O Hf O Hf Hf O O O Hf Hf O O Hf O Hf O Hf O O O Hf O Hf O O O O O Hf O O O O O O O O O O O O O O O O Hf O O Hf Hf O O O Hf O O Hf Hf O O O Hf O O Hf Hf O Hf Hf Hf O Tl Tl Ac O O O Ac", "tags": "11001001010010001110111011101010100111100110100101100101011000010011101021212121212121112222221211111221222211121111211111121122221122221221212211111111", "positions_angstrom": [[0.802, 3.424, 12.71], [4.38, 8.43, 9.954], [0.344, 5.976, 6.274], [9.718, 9.804, 5.463], [4.619, 2.409, 10.358], [4.152, 6.838, 7.961], [7.251, 0.693, 5.347], [9.428, 7.138, 10.613], [0.529, 8.757, 7.582], [6.746, 10.233, 11.347], [0.458, 9.596, 8.954], [3.5, 6.407, 6.534], [5.761, 5.772, 11.791], [6.832, 5.11, 6.824], [0.654, 3.058, 8.006], [5.507, 4.121, 6.693], [6.771, 0.021, 9.774], [9.209, 8.599, 11.299], [7.882, 5.529, 9.218], [6.113, 8.684, 7.967], [2.087, 2.584, 10.004], [5.51, 3.635, 9.854], [8.581, 5.781, 10.658], [4.323, 5.068, 6.078], [9.7, 8.544, 12.836], [2.077, 9.791, 11.303], [5.252, 4.944, 13.015], [5.189, 3.599, 8.201], [0.726, 2.098, 9.288], [5.562, 2.706, 5.821], [9.768, 4.74, 11.017], [8.28, 10.356, 7.551], [7.229, 1.035, 12.097], [6.818, 10.139, 8.234], [4.544, 0.043, 5.431], [2.122, 2.948, 13.622], [3.231, 1.916, 10.94], [5.308, 9.856, 11.978], [9.684, 9.521, 10.014], [5.759, 1.071, 5.984], [3.595, 9.379, 7.581], [6.754, 8.123, 18.879], [6.832, 3.324, 10.861], [9.48, 6.137, 7.204], [3.128, 2.334, 12.478], [8.721, 3.647, 7.555], [3.735, 7.748, 5.572], [1.6, 8.976, 9.946], [0.486, 8.895, 5.947], [10.119, 2.266, 10.458], [6.729, 0.285, 18.886], [1.92, 6.02, 6.752], [4.563, 8.34, 8.385], [8.776, 2.953, 12.639], [1.916, 9.595, 5.503], [5.131, 5.145, 10.389], [0.292, 7.362, 5.378], [4.473, 8.556, 11.557], [7.194, 2.619, 12.346], [8.717, 0.44, 6.079], [3.476, 9.358, 5.953], [0.119, 4.393, 5.796], [10.071, 3.192, 6.79], [10.042, 3.297, 11.709], [9.642, 1.796, 6.078], [0.574, 0.648, 8.578], [2.951, 8.657, 12.121], [3.153, 0.338, 10.691], [6.491, 2.891, 13.787], [8.234, 5.179, 7.692], [7.622, 8.897, 11.538], [5.866, 0.78, 7.58], [6.65, 5.83, 21.126], [10.054, 3.309, 18.596], [4.901, 6.944, 20.835], [6.474, 7.017, 16.966], [6.648, 4.457, 22.598], [4.846, 4.469, 18.418], [1.402, 3.166, 22.226], [6.568, 5.462, 18.928], [3.152, 4.458, 22.597], [3.191, 0.012, 18.905], [8.401, 8.417, 22.222], [1.348, 9.483, 18.509], [1.404, 9.672, 20.639], [1.015, 0.038, 12.177], [8.413, 4.582, 18.447], [10.127, 0.416, 18.929], [3.15, 5.83, 21.124], [3.15, 9.707, 22.598], [10.151, 0.584, 21.122], [10.151, 4.46, 22.599], [3.151, 2.017, 22.653], [6.651, 7.266, 22.651], [1.299, 4.517, 18.45], [1.402, 4.421, 20.642], [10.465, 7.024, 17.136], [9.991, 8.45, 18.536], [10.039, 8.116, 15.484], [9.456, 1.534, 15.978], [5.177, 7.238, 12.057], [8.399, 4.422, 20.643], [8.401, 3.166, 22.226], [2.897, 4.204, 14.276], [10.151, 2.018, 22.65], [3.15, 7.266, 22.649], [4.901, 1.695, 20.836], [10.151, 7.269, 22.65], [4.471, 2.609, 18.186], [4.527, 2.309, 15.514], [1.747, 7.865, 17.578], [8.399, 9.671, 20.638], [7.554, 3.306, 17.266], [4.882, 0.089, 16.835], [4.76, 7.867, 17.401], [5.248, 5.123, 16.47], [8.4, 6.946, 20.834], [3.136, 5.346, 18.927], [6.808, 7.128, 14.985], [8.207, 9.363, 18.577], [8.462, 6.145, 17.13], [7.669, 8.97, 16.635], [8.26, 8.406, 14.622], [6.65, 0.581, 21.125], [8.11, 10.307, 14.379], [1.881, 2.76, 17.614], [10.15, 9.71, 22.592], [1.402, 8.417, 22.222], [4.9, 9.668, 20.641], [1.402, 1.698, 20.835], [0.098, 1.739, 17.51], [3.404, 1.457, 16.952], [4.902, 4.419, 20.64], [6.652, 2.016, 22.652], [6.651, 9.708, 22.597], [4.901, 8.414, 22.224], [0.798, 5.266, 16.695], [8.4, 1.697, 20.834], [3.15, 0.581, 21.126], [4.832, 4.103, 14.731], [1.4, 6.946, 20.833], [5.052, 9.476, 18.486], [10.15, 5.832, 21.126], [4.902, 3.165, 22.224], [1.467, 0.238, 16.896], [9.166, 4.385, 15.066], [2.016, 6.13, 10.415], [0.205, 10.475, 14.4], [10.229, 5.784, 19.024], [7.392, 5.876, 11.74], [1.715, 1.858, 14.719], [6.913, 1.298, 15.942]]}, "structure_after_r2SCAN": {"cell_angstrom": [10.5, 10.5, 28.0], "elements": "O O Si O O O O O O Si Si Si Si O O Si O Si O O O Si Si O O Si O O Si O O O O Si O Si Si O O Si O O O O O O O O Si O O O Si O O O O Si Si Si Si O Si Si O O O O O Si O O Hf O O Hf O Hf Hf O O O Hf Hf O O Hf O Hf O Hf O O O Hf O Hf O O O O O Hf O O O O O O O O O O O O O O O O Hf O O Hf Hf O O O Hf O O Hf Hf O O O Hf O O Hf Hf O Hf Hf Hf O Tl Tl Ac O O O Ac", "tags": "11001001010010001110111011101010100111100110100101100101011000010011101021212121212121112222221211111221222211121111211111121122221122221221212211111111", "positions_angstrom": [[0.784, 3.22, 12.767], [4.429, 8.43, 9.962], [0.344, 5.976, 6.274], [9.718, 9.804, 5.463], [4.65, 2.445, 10.365], [4.152, 6.838, 7.961], [7.251, 0.693, 5.347], [9.301, 7.077, 10.419], [0.529, 8.757, 7.582], [6.734, 10.146, 11.357], [0.458, 9.596, 8.954], [3.5, 6.407, 6.534], [5.699, 5.729, 11.754], [6.832, 5.11, 6.824], [0.654, 3.058, 8.006], [5.507, 4.121, 6.693], [6.758, -0.024, 9.789], [9.216, 8.511, 11.144], [7.868, 5.371, 9.242], [6.113, 8.684, 7.967], [2.107, 2.516, 9.998], [5.539, 3.652, 9.821], [8.532, 5.701, 10.679], [4.323, 5.068, 6.078], [9.898, 8.37, 12.591], [2.101, 9.816, 11.25], [5.046, 4.772, 12.816], [5.189, 3.599, 8.201], [0.745, 2.096, 9.27], [5.562, 2.706, 5.821], [9.737, 4.757, 11.24], [8.28, 10.356, 7.551], [7.122, 0.977, 12.104], [6.818, 10.139, 8.234], [4.544, 0.043, 5.431], [2.144, 2.763, 13.603], [3.278, 1.884, 10.903], [5.332, 9.742, 12.038], [9.641, 9.502, 9.927], [5.759, 1.071, 5.984], [3.595, 9.379, 7.581], [6.583, 7.74, 18.622], [6.885, 3.285, 10.793], [9.48, 6.137, 7.204], [3.18, 2.257, 12.458], [8.721, 3.647, 7.555], [3.735, 7.748, 5.572], [1.597, 9.0, 9.933], [0.486, 8.895, 5.947], [10.107, 2.319, 10.393], [6.573, -0.092, 18.599], [1.92, 6.02, 6.752], [4.563, 8.34, 8.385], [8.784, 2.755, 12.574], [1.916, 9.595, 5.503], [5.227, 5.18, 10.284], [0.292, 7.362, 5.378], [4.44, 8.496, 11.562], [7.196, 2.557, 12.254], [8.717, 0.44, 6.079], [3.476, 9.358, 5.953], [0.119, 4.393, 5.796], [10.071, 3.192, 6.79], [10.048, 3.233, 11.717], [9.642, 1.796, 6.078], [0.574, 0.648, 8.578], [2.92, 8.683, 12.132], [3.252, 0.301, 10.662], [6.536, 2.913, 13.692], [8.234, 5.179, 7.692], [7.672, 8.849, 11.538], [5.866, 0.78, 7.58], [6.5, 5.387, 20.885], [9.893, 2.933, 18.366], [4.751, 6.501, 20.594], [6.284, 6.64, 16.77], [6.498, 4.014, 22.357], [4.707, 4.057, 18.223], [1.252, 2.724, 21.985], [6.432, 5.066, 18.73], [3.002, 4.015, 22.356], [3.02, -0.46, 18.727], [8.251, 7.974, 21.981], [1.213, 9.09, 18.254], [1.254, 9.229, 20.399], [1.036, 0.136, 12.069], [8.27, 4.226, 18.224], [9.967, 0.004, 18.706], [3.0, 5.387, 20.883], [3.0, 9.264, 22.357], [10.001, 0.141, 20.881], [10.001, 4.017, 22.358], [3.001, 1.574, 22.412], [6.501, 6.824, 22.41], [1.162, 4.117, 18.21], [1.252, 3.978, 20.402], [10.327, 6.624, 16.902], [9.837, 8.067, 18.259], [9.901, 7.599, 15.156], [9.357, 1.248, 15.752], [5.094, 7.167, 12.115], [8.249, 3.979, 20.402], [8.251, 2.723, 21.985], [2.829, 4.05, 14.298], [10.001, 1.575, 22.409], [3.0, 6.823, 22.408], [4.751, 1.252, 20.595], [10.001, 6.826, 22.409], [4.314, 2.262, 17.783], [4.518, 2.062, 15.157], [1.601, 7.48, 17.303], [8.249, 9.228, 20.397], [7.408, 3.008, 16.984], [4.608, -0.21, 16.525], [4.61, 7.602, 17.08], [5.126, 4.855, 16.345], [8.25, 6.503, 20.594], [2.991, 4.938, 18.691], [6.658, 6.71, 14.784], [8.046, 8.963, 18.343], [8.308, 5.816, 16.947], [7.546, 8.608, 16.379], [8.077, 8.052, 14.467], [6.5, 0.138, 20.885], [8.044, 9.948, 14.164], [1.726, 2.346, 17.43], [10.0, 9.267, 22.351], [1.252, 7.974, 21.981], [4.75, 9.225, 20.4], [1.252, 1.255, 20.594], [-0.051, 1.355, 17.326], [3.206, 1.219, 16.436], [4.752, 3.976, 20.4], [6.502, 1.574, 22.411], [6.501, 9.265, 22.356], [4.751, 7.971, 21.984], [0.687, 4.882, 16.456], [8.25, 1.254, 20.594], [3.0, 0.138, 20.886], [4.817, 3.924, 14.558], [1.25, 6.504, 20.593], [4.856, 9.181, 18.197], [10.0, 5.389, 20.886], [4.752, 2.722, 21.983], [1.292, -0.149, 16.637], [8.862, 4.102, 14.916], [1.223, 6.327, 12.969], [0.115, 10.224, 14.221], [10.098, 5.391, 18.78], [7.346, 5.85, 11.78], [1.875, 1.591, 14.692], [6.762, 0.939, 15.724]]}, "run_times": ["melt and quench of 2 cells with the learned potential PET-MAD, 64 runs (152 atoms): 2,760 to 8,044 s each on 4 vCPUs (AMD EPYC).", "r²SCAN relaxation, 127 runs (152 atoms): 263 to 1,882 s each on 16 vCPUs (AMD EPYC, Intel Xeon).", "HSE06 single point, 4 runs (152 atoms): 665 to 1,235 s each on 16 vCPUs (AMD EPYC, Intel Xeon)."]}